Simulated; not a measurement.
{"formula": "Hf6Pt7Al16", "space_group": "Fm-3m", "property": "Bader charges", "method": {"name": "r²SCAN, with Bader's analysis of the density", "program": "our DFT code", "known_error": "In our tests on over 100 crystals, our DFT code's and VASP's mean charges of an element differed by 0.01 e in the median, and by about 0.3 e at most, in perchlorates, where our DFT code's match a calculation with all the electrons."}, "notes": ["Sites are numbered by element in the order of the structure's list, and are given only where an element's atoms differ by 0.05 e or more.", "A Bader charge is not an oxidation state: in a salt it's usually smaller, and in an alloy it also counts how the atoms share the space.", "Our own script averages the atoms' charges, and gives any maximum of the density on a bond between two like atoms of a non-metal or metalloid to those atoms.", "Electrons between the atoms, as in an electride, count as an atom's unless the density has a maximum there.", "The values leave out spin–orbit coupling."], "structure": {"cell": {"a": 12.305}, "sites": [["Hf", "24e", 0.3182, 0, 0], ["Pt", "4a", 0, 0, 0], ["Pt", "24d", 0, 0.25, 0.25], ["Al", "32f", 0.1201, 0.1201, 0.1201], ["Al", "32f", 0.3348, 0.3348, 0.3348]], "relaxed_in": "r²SCAN", "starting_structure": "a calculated one from the Materials Project"}, "values": {"mean_charges_e": {"Hf": 1.16, "Pt": -4.61, "Al": 1.58}, "charges_of_unlike_sites_e": {"Pt1": -4.47, "Pt2": -4.64, "Al1": 1.81, "Al2": 1.36}, "mean_basin_volumes_Å3": {"Hf": 16.2, "Pt": 35.0, "Al": 7.7}}, "ground_state": {"method": "r²SCAN", "program": "our DFT code", "energy_above_hull_meV_per_atom": 0, "magnetic_order": "none"}, "run_times": {"this_property": ["Our DFT code, r²SCAN single point with Bader charges (29 atoms, 6×6×6 k-mesh): 40 s on 16 vCPUs (AMD EPYC)."]}}